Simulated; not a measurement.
{"formula": "TaS2", "space_group": "R-3m", "property": "phonon-limited electrical resistivity", "method": {"name": "An attempt at harmonic phonons and their coupling to the electrons by linear response in r²SCAN, without spin–orbit coupling", "program": "dft", "known_error": "In our tests, several metals that have been made had an imaginary phonon in PBEsol, and of the 48 that didn't, three had one in r²SCAN."}, "notes": ["The second relaxation and the linear response have no dispersion forces."], "structure": {"cell": {"a": 3.364, "c": 18.243}, "sites": [["Ta", "3a", 0, 0, 0], ["S", "6c", 0, 0, 0.25]], "relaxed_in": "r²SCAN+rVV10", "starting_structure": "a calculated one from the Materials Project"}, "values": {"resistivity_300K_microohm_cm": null}, "ground_state": {"method": "r²SCAN+rVV10", "program": "dft", "energy_above_hull_meV_per_atom": 28, "magnetic_order": "none"}, "notes_on_the_results": {"notes": ["No value is given. In r²SCAN it has an imaginary harmonic phonon, of 6.0i meV at q = (0.2, 0.2, 0) in the reciprocal axes of the cell that is given. The crystal may distort, or be held by its atoms' own motion, or the functional may be wrong. In that phonon, Ta has 81% of the atoms' mean square displacement and S 19%. That displacement is 92% in the plane of a and b. Of the mean square motion between Ta and its nearest neighbours (S), 18% is along the bonds and the rest across them. For the linear response, the crystal was first relaxed again in r²SCAN, where its volume is 4.7% larger and its cell's proportions change by 3%. Spin–orbit coupling is left out, which may matter with Ta.", "The remaining notes are on the crystal's structure and ground state.", "The crystal lies 28 meV per atom above another structure of this formula, a measured one (COD 9007815) in space group P6_3/mmc."]}, "run_times": {"this_property": ["r²SCAN single point (3 atoms, 196 k-points): 5 s on 4 vCPUs (AMD EPYC).", "r²SCAN relaxation (3 atoms, 722 k-points, 5 steps): 6 s on 4 vCPUs (AMD EPYC).", "r²SCAN relaxation (3 atoms, 4,000 k-points, 3 steps): 10 s on 16 vCPUs (AMD EPYC).", "r²SCAN DFPT electron–phonon coupling with its ground state, Boltzmann resistivity and Eliashberg equations, stopped early after an imaginary phonon (3 atoms, 675 k-points, 25-point q-mesh): 47 s on 16 vCPUs (AMD EPYC).", "Together these used 16 vCPU-minutes."]}}